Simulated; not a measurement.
{"formula": "Ti2VPdN", "space_group": "P4/mmm", "property": "magnetic ground state among collinear orders", "method": {"name": "r²SCAN", "program": "dft", "known_error": "On metals of V to Ni other than oxides and halides in our tests, it told rightly whether a magnet has a net moment or is an antiferromagnet in 82 of 96, made strong magnets' net moments 14% too large on average, and gave moments to 13 of 22 that have no magnetic order. Its competing phases and elements may have used any of our builds. Put on one zero, their energies agreed within 0.13 meV per atom in nine of ten, but about one magnetic run in fifty ended in another state."}, "notes": ["The moments are spins alone, and a site's is that within a sphere whose radius is about 0.4 of its atom's shortest bond.", "Plain r²SCAN's moments in the antiferromagnetic metals that we tested were about right where the measured ones are large, but 1 to 2 μB too high where those are about 2 μB or less. Plain r²SCAN also gives moments, small or large, to many metals that have no magnetic order."], "caution": "Some of these results are doubtful; see the notes after them.", "values": {"magnetic_order": "antiferromagnetic", "kind_of_order_is_decided_in_this_method": true, "net_moment_μB_per_formula_unit": 0.0, "site_moments_μB": {"V": [1.22, -1.22], "Pd": [0.07, -0.07]}, "list_of_orders": [{"order": "the ground state's order (spins opposed in all of the V–V pairs at 3.88 Å and none at 4.13 Å)", "energy_meV_per_magnetic_atom": -114}, {"order": "spins opposed in all of the V–V pairs at 3.88 Å and half at 4.13 Å", "energy_meV_per_magnetic_atom": -91}, {"order": "spins opposed in all of the V–V pairs at 3.88 Å and all at 4.13 Å", "energy_meV_per_magnetic_atom": -57}, {"order": "parallel spins (0.9 μB on V)", "energy_meV_per_magnetic_atom": 0}]}, "structure": {"cell": {"a": 4.127, "c": 3.897}, "sites": [["Ti", "2e", 0, 0.5, 0.5], ["V", "1a", 0, 0, 0], ["Pd", "1c", 0.5, 0.5, 0], ["N", "1b", 0, 0, 0.5]], "relaxed_in": "r²SCAN", "starting_structure": "a calculated one from the Alexandria database"}, "ground_state": {"method": "r²SCAN", "program": "dft", "energy_above_hull_meV_per_atom": 17}, "notes_on_the_results": {"notes": ["By their coarse meshes of k-points, the list's energies can be several meV off.", "Spins are opposed in all of the V–V pairs at 3.90 Å and in none at 4.13 Å. The spins form alternating (001) layers, 3.9 Å apart. The pairs that N bridges at over 140° are V–N–V at 3.90 Å (180°), all opposed.", "This is the lowest state found from seven collinear starts. The list's distances and energies, per V, are from rougher runs with fewer k-points, on the structure relaxed from parallel spins. With the two compared states relaxed and with the full k-points, this state lies 116 meV per V below parallel spins. The list leaves out further states, from +0.6 up."]}}